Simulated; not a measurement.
{"formula": "Ta3Nb2", "space_group": "I4/mmm", "property": "Bader charges", "method": {"name": "r²SCAN, with Bader's analysis of the density", "program": "our DFT code", "known_error": "In our tests on over 100 crystals, our DFT code's and VASP's mean charges of an element differed by 0.01 e in the median, and by about 0.3 e at most, in perchlorates, where our DFT code's match a calculation with all the electrons."}, "notes": ["A Bader charge is not an oxidation state: in a salt it's usually smaller, and in an alloy it also counts how the atoms share the space.", "Our own script averages the atoms' charges, and gives any maximum of the density on a bond between two like atoms of a non-metal or metalloid to those atoms.", "Electrons between the atoms, as in an electride, count as an atom's unless the density has a maximum there.", "The values leave out spin–orbit coupling."], "structure": {"cell": {"a": 3.304, "c": 16.508}, "sites": [["Ta", "2a", 0, 0, 0], ["Ta", "4e", 0, 0, 0.1995], ["Nb", "4e", 0, 0, 0.4]], "relaxed_in": "r²SCAN", "starting_structure": "a calculated one from the Alexandria database"}, "values": {"mean_charges_e": {"Ta": -0.07, "Nb": 0.1}, "mean_basin_volumes_Å3": {"Ta": 18.6, "Nb": 17.2}}, "ground_state": {"method": "r²SCAN", "program": "our DFT code", "energy_above_hull_meV_per_atom": 9, "magnetic_order": "none"}, "run_times": {"this_property": ["Our DFT code, r²SCAN single point with Bader charges (5 atoms, 1,125 k-points): 17 s on 4 vCPUs (AMD EPYC)."]}}